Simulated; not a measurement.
{"formula": "SnTe", "space_group": "Fm-3m", "property": "the band gap in LAK, TASK, mTASK or HLE17, semilocal stand-ins for a hybrid", "method": {"name": "a meta-GGA made for gaps, starting from the crystal as relaxed in r²SCAN+rVV10", "program": "VASP 6.6.1", "settings": {"functional": "LAK"}, "run_in": "LAK", "in_general": "Each meta-GGA is self-consistent on the ground state's structure and magnetic order, without spin–orbit coupling. In our tests against measured gaps, mean errors for s–p semiconductors and wide-gap insulators were: TASK +0.1 and −0.5 eV, mTASK +0.4 and +0.5, LAK −0.2 and −2.4, HLE17 −0.3 and −1.7, and r²SCAN −0.6 and −2.5. All were low for oxides with empty d shells, and TASK averaged −0.7 in oxides and fluorides. VASP gives the levels, and our own scripts find the band edges. Any check in GPAW calls Libxc through a wrapper of our own for LAK and HLE17, and makes some of its PAW files afresh."}, "structure": {"cell": {"a": 6.33}, "sites": [["Sn", "4a", 0, 0, 0], ["Te", "4b", 0.5, 0.5, 0.5]], "relaxed_in": "r²SCAN+rVV10", "starting_structure": "a measured one from the Crystallography Open Database"}, "values": {"band_gap_in_LAK_in_eV": 0.05, "excess_of_the_least_direct_gap_over_the_band_gap_in_LAK_in_eV": 0}, "notes_on_the_results": {"notes": ["Band gap in LAK, by VASP, on the structure that r²SCAN+rVV10 gave: 0.05 eV, direct, at L.", "Band gap in r²SCAN+rVV10 itself, by our DFT code in the ground state: none, or under 0.05 eV, as the valence and conduction bands touch or nearly do. Both edges are at L. The bands cross or nearly do, for instance at L."]}, "run_times": {"this_calculation": ["VASP, LAK ground state and band-edge search (2 atoms, 7×7×7 k-mesh): 39 s on 16 vCPUs (AMD EPYC)."]}}